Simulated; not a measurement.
{"formula": "VRu2Ir", "space_group": "P1", "property": "surface energy and work function", "of": {"face": "(0 0 1)", "terminations": ["RuIr, with VIr at 0.71 Å beneath it as cut", "2 Ru, with V at 0.65 Å beneath it as cut"]}, "method": {"name": "r²SCAN on a slab", "program": "dft", "known_error": "In our r²SCAN tests, work functions were 0.2 eV too low on average and up to 0.7 (37 faces of 16 crystals), and five elements' mean surface energies within 21% of measurement; compounds' are untested."}, "notes": ["The surface stress is rough: in our test on one face of a metal, it went from 0.8 to 1.9 N/m with the mesh and the thickness.", "The cut breaks 21.4 Ru–Ir (2.69 to 2.74 Å), 12.9 Ru–Ru (2.70 to 2.75 Å), 12.9 V–Ru (2.68 to 2.72 Å) and 4.3 V–Ir (2.67 Å) bonds per nm², for the two new faces together.", "The slab's two sides differ, so its energy and stress are their means, and any pair of numbers is in the order of the terminations.", "The slab is bare and stoichiometric. A learned potential (PET-OMat) chose its cut and starting positions, from which r²SCAN relaxed it, with its middle held. A reconstruction may have been missed, and no other thickness was tried.", "The values leave out spin–orbit coupling."], "structure": {"cell": {"a": 5.068, "b": 5.083, "c": 5.385, "alpha": 106, "beta": 105.36, "gamma": 115.17}, "sites": [["V", "1a", 0, 0, 0], ["V", "1a", 0.4426, 0.9154, 0.3565], ["Ru", "1a", 0.0077, 0.9926, 0.4957], ["Ru", "1a", 0.4317, 0.922, 0.8523], ["Ru", "1a", 0.5052, 0.49, 0.4951], ["Ru", "1a", 0.9278, 0.4142, 0.3383], ["Ir", "1a", 0.5104, 0.5002, 0.0086], ["Ir", "1a", 0.9324, 0.4233, 0.8493]], "relaxed_in": "r²SCAN", "starting_structure": "a calculated one from the Open Quantum Materials Database", "slab": {"atoms": 24, "thickness_A": 14.0, "surface_cell": {"a": 5.07, "b": 5.08, "gamma": 115.2}}}, "values": {"mean_surface_energy_J_per_m2": 2.73, "work_function_eV": [4.9, 4.75], "mean_tensile_surface_stress_averaged_over_directions_N_per_m": 3.2, "outer_atoms_move_out_from_slab_middle_A": [{"Ir": -0.11, "Ru": -0.09}, {"Ru": -0.06}]}, "ground_state": {"method": "r²SCAN", "program": "dft", "energy_above_hull_meV_per_atom": 6, "magnetic_order": "none"}, "run_times": {"this_property": ["The learned potential PET-OMat, first guess at the structure, which DFT may not use (8 atoms): 8 s on 4 vCPUs (AMD EPYC).", "The learned potential PET-OMat, screening and relaxations of candidate slabs, 3 runs (at most 112 atoms): from 44 s (1 face) to 2.0 min (13 faces) on 16 vCPUs (AMD EPYC), summing to 3.6 min.", "r²SCAN relaxation in a fixed cell, 3 runs (24 atoms, cell with vacuum): from 55 s (49 k-points, 5 steps) to 1.9 min (56 k-points, 8 steps) on 16 vCPUs (Intel Xeon), summing to 4.6 min.", "r²SCAN single point, 6 runs: from 59 s (8 atoms, 1,694 k-points) to 2.2 min (24 atoms, 121 k-points, cell with vacuum) on 16 vCPUs (Intel Xeon), summing to 10 min.", "Together these used 4.9 vCPU-hours.", "These runs were for 3 cuts of its faces together."]}}